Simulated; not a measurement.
{"material": "GaSb/Hg₀.₃₁₂₅Cd₀.₆₈₇₅Se on GaSb(110)", "family": "junctions between semiconductors of different families", "design": {"substrate": "GaSb", "face": "110", "first": "GaSb", "second": "Hg0.3125Cd0.6875Se"}, "junction": "GaSb/Hg₀.₃₁₂₅Cd₀.₆₈₇₅Se on GaSb(110)", "substrate": "GaSb", "face": "110", "method": "VASP. Each layer is strained to the substrate's lattice and relaxed in r²SCAN+rVV10. Its band edges are HSE06's, plus the shift that spin–orbit coupling gives the valence edge in r²SCAN. A superlattice of the two, relaxed in r²SCAN, lines them up. An alloy's conduction edge is the centre of its lowest unfolded valley. Its valence edge comes from the centre of its cell's three top levels, split again by the standard three-band formula, with its parents' calculated splitting under this strain and the cell's own strength of spin–orbit coupling.", "check_against_measurements": {"summary": "Against 14 measured junctions between families, the barrier for holes missed by 0.38 eV on average and by up to 0.75. Ten have germanium or its tin alloy as one side, six of them from one laboratory, and all ten steps came out too large in size. Only two join a III–V to a II–VI, and both came out about 0.2 eV too small. The other two, with silicon and copper chloride, came out 0.6 eV too small, and silicon-rich layers were left out of these rules after that was seen. Ten were measured on (001), where the offset depends on the interface's make-up, and all were calculated on (110). Barriers for electrons missed by 0.34 on average, their changes were no better than predicting none, and the gaps weren't scored.", "properties": {"barrier for holes": {"bar": "missed, with values 0.38 eV off on average against a bar of 0.34, though its error in a change is 0.17 where predicting no change has 0.49", "least_change_taken_as_resolved": "0.65 eV"}}, "failed": {"barrier for electrons": "an error in a change of 0.34 eV, against a bar of 0.17 and 0.33 for predicting no change"}}, "limits": "The atoms are at rest and the interfaces abrupt. Each layer is taken as coherent and uniform, whether or not it could be grown so. This method's gaps are mostly too small, by up to about 0.3 eV in cubic III–V compounds, 0.5 in cubic II–VI ones and 0.9 in ZnO, so it can close a narrow gap that is really open. Real interfaces between families mix and dope each other, which is left out. Against the centre of the top levels in cells of 256 atoms, in r²SCAN without spin–orbit coupling, an alloy's valence edge was mostly within 0.04 eV, but up to 0.12 too low in alloys of very unlike anions, whose highest, partly localised level lay up to 0.18 above it. The small cell also mixes the valleys, so the conduction edge can lie 0.3 eV above the cell's lowest level, and is then uncertain by about 0.1.", "definition": "A barrier is the step in energy that a carrier meets in passing from the first layer into the second, as the mean of the superlattice's two interfaces. For electrons it is the second layer's conduction edge less the first's, and for holes the first layer's valence edge less the second's.", "barriers_eV": {"HSE06": {"electrons": -0.919, "holes": 1.011}, "HSE06 with spin–orbit coupling": {"electrons": -0.919, "holes": 1.133}}, "alignment_as_calculated": "of type III (a broken gap), with electrons in the second layer and holes in the first, whose edges overlap by 0.33 eV (within the method's error of touching)", "first_layer": {"material": "GaSb", "cell": "four atoms", "unstrained_a_by_Vegards_law_A": 6.109, "mean_strain_in_plane_percent": 0.0, "strain_along_growth_axis_percent": 0.0, "mean_tensile_stress_in_plane_GPa": -0.1, "mean_bond_lengths_A": {"Ga–Sb": 2.645}, "band_gap_eV": {"HSE06": 0.815, "HSE06 with spin–orbit coupling": 0.593}, "HSE06_valleys_above_conduction_edge_eV": {"Γ": [-0.0], "L": [0.19, 0.19, 0.19, 0.19], "Δ": [0.55, 0.55, 0.55], "X": [0.6, 0.6, 0.6]}, "r2SCAN_splitting_of_top_two_valence_bands_eV": 0.0, "structure_before_relaxing": {"cell_A": [[4.32, 0.0, 0.0], [0.0, 6.109, 0.0], [0.0, 0.0, 4.32]], "symbols": ["Ga", "Sb", "Ga", "Sb"], "positions_A": [[0.0, 0.0, 1.08], [0.0, 1.527, 3.24], [2.16, 3.054, 3.24], [2.16, 4.582, 1.08]]}, "structure_after_relaxing": {"cell_A": [[4.32, 0.0, 0.0], [0.0, 6.109, 0.0], [0.0, 0.0, 4.32]], "symbols": ["Ga", "Sb", "Ga", "Sb"], "positions_A": [[0.0, 0.0, 1.08], [0.0, 1.527, 3.24], [2.16, 3.054, 3.24], [2.16, 4.582, 1.08]]}}, "second_layer": {"material": "Hg0.3125Cd0.6875Se", "cell": "one special quasirandom structure of 32 atoms", "unstrained_a_by_Vegards_law_A": 6.13, "mean_strain_in_plane_percent": -0.34, "strain_along_growth_axis_percent": 0.34, "mean_tensile_stress_in_plane_GPa": -0.3, "mean_bond_lengths_A": {"Cd–Se": 2.645, "Hg–Se": 2.665}, "band_gap_eV": {"HSE06": 0.907, "HSE06 with spin–orbit coupling": 0.807}, "HSE06_valleys_above_conduction_edge_eV": {"Γ": [0.0], "L": [1.9, 1.88, 1.82, 1.82], "X": [2.94, 2.94, 2.92], "Δ": [3.02, 3.02, 2.99]}, "splitting_of_top_two_valence_bands_from_its_parents_under_this_strain_eV": 0.019, "small_cells_own_highest_level_above_the_valence_edge_eV": -0.002, "structure_before_relaxing": {"cell_A": [[8.639, 0.0, 0.0], [0.0, 12.218, 0.0], [0.0, 0.0, 8.687]], "symbols": ["Hg", "Se", "Cd", "Se", "Hg", "Se", "Hg", "Se", "Cd", "Se", "Hg", "Se", "Cd", "Se", "Cd", "Se", "Hg", "Se", "Cd", "Se", "Cd", "Se", "Cd", "Se", "Cd", "Se", "Cd", "Se", "Cd", "Se", "Cd", "Se"], "positions_A": [[0.0, 0.0, 1.086], [0.0, 1.527, 3.258], [2.16, 3.054, 3.258], [2.16, 4.582, 1.086], [0.0, 0.0, 5.429], [0.0, 1.527, 7.601], [2.16, 3.054, 7.601], [2.16, 4.582, 5.429], [0.0, 6.109, 1.086], [0.0, 7.636, 3.258], [2.16, 9.164, 3.258], [2.16, 10.691, 1.086], [0.0, 6.109, 5.429], [0.0, 7.636, 7.601], [2.16, 9.164, 7.601], [2.16, 10.691, 5.429], [4.32, 0.0, 1.086], [4.32, 1.527, 3.258], [6.48, 3.054, 3.258], [6.48, 4.582, 1.086], [4.32, 0.0, 5.429], [4.32, 1.527, 7.601], [6.48, 3.054, 7.601], [6.48, 4.582, 5.429], [4.32, 6.109, 1.086], [4.32, 7.636, 3.258], [6.48, 9.164, 3.258], [6.48, 10.691, 1.086], [4.32, 6.109, 5.429], [4.32, 7.636, 7.601], [6.48, 9.164, 7.601], [6.48, 10.691, 5.429]]}, "structure_after_relaxing": {"cell_A": [[8.639, 0.0, 0.0], [0.0, 12.218, 0.0], [0.0, 0.0, 8.699]], "symbols": ["Hg", "Se", "Cd", "Se", "Hg", "Se", "Hg", "Se", "Cd", "Se", "Hg", "Se", "Cd", "Se", "Cd", "Se", "Hg", "Se", "Cd", "Se", "Cd", "Se", "Cd", "Se", "Cd", "Se", "Cd", "Se", "Cd", "Se", "Cd", "Se"], "positions_A": [[-0.004, 0.004, 1.09], [-0.001, 1.548, 3.262], [2.164, 3.063, 3.26], [2.161, 4.596, 1.102], [-0.006, 0.001, 5.434], [-0.012, 1.541, 7.612], [2.164, 3.073, 7.609], [2.16, 4.598, 5.418], [-0.004, 6.113, 1.084], [-0.017, 7.617, 3.263], [2.162, 9.154, 3.267], [2.16, 10.673, 1.077], [-0.005, 6.113, 5.441], [-0.001, 7.629, 7.611], [2.159, 9.152, 7.608], [2.172, 10.685, 5.451], [4.324, 0.005, 1.089], [4.32, 1.537, 3.276], [6.475, 3.067, 3.262], [6.48, 4.58, 1.088], [4.321, 0.005, 5.432], [4.334, 1.528, 7.597], [6.476, 3.073, 7.612], [6.48, 4.581, 5.437], [4.325, 6.112, 1.083], [4.339, 7.615, 3.262], [6.481, 9.163, 3.267], [6.48, 10.659, 1.087], [4.325, 6.112, 5.441], [4.32, 7.627, 7.611], [6.479, 9.156, 7.607], [6.462, 10.672, 5.438]]}}, "superlattice_before_relaxing": {"cell_A": [[8.639, 0.0, 0.0], [0.0, 12.218, 0.0], [0.0, 0.0, 34.676]], "symbols": ["Ga", "Sb", "Ga", "Sb", "Ga", "Sb", "Ga", "Sb", "Ga", "Sb", "Ga", "Sb", "Ga", "Sb", "Ga", "Sb", "Ga", "Sb", "Ga", "Sb", "Ga", "Sb", "Ga", "Sb", "Ga", "Sb", "Ga", "Sb", "Ga", "Sb", "Ga", "Sb", "Ga", "Sb", "Ga", "Sb", "Ga", "Sb", "Ga", "Sb", "Ga", "Sb", "Ga", "Sb", "Ga", "Sb", "Ga", "Sb", "Ga", "Sb", "Ga", "Sb", "Ga", "Sb", "Ga", "Sb", "Ga", "Sb", "Ga", "Sb", "Ga", "Sb", "Ga", "Sb", "Hg", "Se", "Cd", "Se", "Hg", "Se", "Hg", "Se", "Cd", "Se", "Hg", "Se", "Cd", "Se", "Cd", "Se", "Hg", "Se", "Cd", "Se", "Cd", "Se", "Cd", "Se", "Cd", "Se", "Cd", "Se", "Cd", "Se", "Cd", "Se", "Hg", "Se", "Cd", "Se", "Hg", "Se", "Hg", "Se", "Cd", "Se", "Hg", "Se", "Cd", "Se", "Cd", "Se", "Hg", "Se", "Cd", "Se", "Cd", "Se", "Cd", "Se", "Cd", "Se", "Cd", "Se", "Cd", "Se", "Cd", "Se"], "positions_A": [[0.0, -0.0, 1.08], [0.0, 1.527, 3.24], [2.16, 3.054, 3.24], [2.16, 4.582, 1.08], [0.0, -0.0, 5.4], [0.0, 1.527, 7.56], [2.16, 3.054, 7.56], [2.16, 4.582, 5.4], [0.0, -0.0, 9.719], [0.0, 1.527, 11.879], [2.16, 3.054, 11.879], [2.16, 4.582, 9.719], [0.0, -0.0, 14.039], [0.0, 1.527, 16.199], [2.16, 3.054, 16.199], [2.16, 4.582, 14.039], [0.0, 6.109, 1.08], [0.0, 7.636, 3.24], [2.16, 9.164, 3.24], [2.16, 10.691, 1.08], [0.0, 6.109, 5.4], [0.0, 7.636, 7.56], [2.16, 9.164, 7.56], [2.16, 10.691, 5.4], [0.0, 6.109, 9.719], [0.0, 7.636, 11.879], [2.16, 9.164, 11.879], [2.16, 10.691, 9.719], [0.0, 6.109, 14.039], [0.0, 7.636, 16.199], [2.16, 9.164, 16.199], [2.16, 10.691, 14.039], [4.32, -0.0, 1.08], [4.32, 1.527, 3.24], [6.48, 3.054, 3.24], [6.48, 4.582, 1.08], [4.32, -0.0, 5.4], [4.32, 1.527, 7.56], [6.48, 3.054, 7.56], [6.48, 4.582, 5.4], [4.32, -0.0, 9.719], [4.32, 1.527, 11.879], [6.48, 3.054, 11.879], [6.48, 4.582, 9.719], [4.32, -0.0, 14.039], [4.32, 1.527, 16.199], [6.48, 3.054, 16.199], [6.48, 4.582, 14.039], [4.32, 6.109, 1.08], [4.32, 7.636, 3.24], [6.48, 9.164, 3.24], [6.48, 10.691, 1.08], [4.32, 6.109, 5.4], [4.32, 7.636, 7.56], [6.48, 9.164, 7.56], [6.48, 10.691, 5.4], [4.32, 6.109, 9.719], [4.32, 7.636, 11.879], [6.48, 9.164, 11.879], [6.48, 10.691, 9.719], [4.32, 6.109, 14.039], [4.32, 7.636, 16.199], [6.48, 9.164, 16.199], [6.48, 10.691, 14.039], [8.636, 0.004, 18.369], [8.639, 1.548, 20.541], [2.164, 3.063, 20.539], [2.161, 4.596, 18.381], [8.634, 0.001, 22.713], [8.628, 1.541, 24.891], [2.164, 3.073, 24.888], [2.16, 4.598, 22.697], [8.635, 6.113, 18.363], [8.623, 7.617, 20.542], [2.162, 9.154, 20.546], [2.16, 10.673, 18.356], [8.635, 6.113, 22.72], [8.638, 7.629, 24.89], [2.159, 9.152, 24.887], [2.172, 10.685, 22.73], [4.324, 0.005, 18.368], [4.32, 1.537, 20.554], [6.475, 3.067, 20.541], [6.48, 4.58, 18.366], [4.321, 0.005, 22.711], [4.334, 1.528, 24.876], [6.476, 3.073, 24.891], [6.48, 4.581, 22.716], [4.325, 6.112, 18.362], [4.339, 7.615, 20.541], [6.481, 9.163, 20.546], [6.48, 10.659, 18.366], [4.325, 6.112, 22.72], [4.32, 7.627, 24.89], [6.479, 9.156, 24.886], [6.462, 10.672, 22.717], [8.636, 0.004, 27.068], [8.639, 1.548, 29.239], [2.164, 3.063, 29.238], [2.161, 4.596, 27.08], [8.634, 0.001, 31.412], [8.628, 1.541, 33.589], [2.164, 3.073, 33.586], [2.16, 4.598, 31.395], [8.635, 6.113, 27.061], [8.623, 7.617, 29.241], [2.162, 9.154, 29.244], [2.16, 10.673, 27.054], [8.635, 6.113, 31.419], [8.638, 7.629, 33.589], [2.159, 9.152, 33.586], [2.172, 10.685, 31.428], [4.324, 0.005, 27.067], [4.32, 1.537, 29.253], [6.475, 3.067, 29.239], [6.48, 4.58, 27.065], [4.321, 0.005, 31.41], [4.334, 1.528, 33.575], [6.476, 3.073, 33.589], [6.48, 4.581, 31.414], [4.325, 6.112, 27.061], [4.339, 7.615, 29.24], [6.481, 9.163, 29.245], [6.48, 10.659, 27.065], [4.325, 6.112, 31.419], [4.32, 7.627, 33.589], [6.479, 9.156, 33.585], [6.462, 10.672, 31.415]]}, "superlattice_after_relaxing": {"cell_A": [[8.639, 0.0, 0.0], [0.0, 12.218, 0.0], [0.0, 0.0, 34.676]], "symbols": ["Ga", "Sb", "Ga", "Sb", "Ga", "Sb", "Ga", "Sb", "Ga", "Sb", "Ga", "Sb", "Ga", "Sb", "Ga", "Sb", "Ga", "Sb", "Ga", "Sb", "Ga", "Sb", "Ga", "Sb", "Ga", "Sb", "Ga", "Sb", "Ga", "Sb", "Ga", "Sb", "Ga", "Sb", "Ga", "Sb", "Ga", "Sb", "Ga", "Sb", "Ga", "Sb", "Ga", "Sb", "Ga", "Sb", "Ga", "Sb", "Ga", "Sb", "Ga", "Sb", "Ga", "Sb", "Ga", "Sb", "Ga", "Sb", "Ga", "Sb", "Ga", "Sb", "Ga", "Sb", "Hg", "Se", "Cd", "Se", "Hg", "Se", "Hg", "Se", "Cd", "Se", "Hg", "Se", "Cd", "Se", "Cd", "Se", "Hg", "Se", "Cd", "Se", "Cd", "Se", "Cd", "Se", "Cd", "Se", "Cd", "Se", "Cd", "Se", "Cd", "Se", "Hg", "Se", "Cd", "Se", "Hg", "Se", "Hg", "Se", "Cd", "Se", "Hg", "Se", "Cd", "Se", "Cd", "Se", "Hg", "Se", "Cd", "Se", "Cd", "Se", "Cd", "Se", "Cd", "Se", "Cd", "Se", "Cd", "Se", "Cd", "Se"], "positions_A": [[-0.001, 0.129, 1.079], [-0.006, 1.73, 3.202], [2.161, 3.24, 3.304], [2.162, 4.807, 1.192], [0.001, 0.203, 5.369], [0.001, 1.732, 7.534], [2.16, 3.257, 7.594], [2.16, 4.786, 5.439], [-0.0, 0.202, 9.688], [-0.0, 1.732, 11.841], [2.16, 3.257, 11.912], [2.16, 4.787, 9.749], [-0.0, 0.191, 13.978], [0.0, 1.733, 16.107], [2.161, 3.229, 16.201], [2.16, 4.806, 14.066], [-0.035, 6.258, 1.088], [-0.004, 7.852, 3.212], [2.16, 9.377, 3.261], [2.159, 10.845, 1.087], [-0.001, 6.312, 5.371], [0.001, 7.839, 7.539], [2.16, 9.367, 7.581], [2.16, 10.893, 5.422], [-0.0, 6.314, 9.7], [-0.0, 7.844, 11.855], [2.16, 9.369, 11.911], [2.16, 10.894, 9.742], [0.0, 6.337, 14.018], [0.0, 7.79, 16.202], [2.16, 9.293, 16.223], [2.16, 10.888, 14.088], [4.322, 0.126, 1.076], [4.327, 1.729, 3.198], [6.48, 3.268, 3.269], [6.48, 4.715, 1.078], [4.319, 0.203, 5.367], [4.32, 1.731, 7.533], [6.48, 3.258, 7.582], [6.48, 4.785, 5.425], [4.32, 0.202, 9.688], [4.32, 1.731, 11.842], [6.479, 3.258, 11.909], [6.48, 4.786, 9.742], [4.32, 0.191, 13.979], [4.319, 1.731, 16.11], [6.479, 3.227, 16.199], [6.479, 4.806, 14.065], [4.357, 6.259, 1.091], [4.326, 7.854, 3.213], [6.481, 9.388, 3.27], [6.481, 10.841, 1.084], [4.321, 6.312, 5.372], [4.32, 7.839, 7.539], [6.48, 9.366, 7.583], [6.48, 10.898, 5.43], [4.32, 6.314, 9.7], [4.32, 7.844, 11.855], [6.48, 9.37, 11.914], [6.48, 10.893, 9.744], [4.32, 6.337, 14.017], [4.319, 7.79, 16.2], [6.479, 9.292, 16.223], [6.48, 10.887, 14.091], [8.636, -0.007, 18.165], [8.637, 1.302, 20.543], [2.162, 2.801, 20.527], [2.16, 4.416, 18.357], [8.633, -0.21, 22.734], [8.63, 1.324, 24.908], [2.165, 2.868, 24.857], [2.16, 4.381, 22.661], [8.639, 6.017, 18.319], [8.62, 7.403, 20.577], [2.162, 8.937, 20.489], [2.16, 10.55, 18.337], [8.633, 5.895, 22.755], [8.638, 7.41, 24.916], [2.158, 8.939, 24.857], [2.167, 10.458, 22.695], [4.323, -0.001, 18.176], [4.319, 1.294, 20.567], [6.475, 2.807, 20.532], [6.479, 4.412, 18.356], [4.317, -0.22, 22.731], [4.331, 1.308, 24.891], [6.474, 2.857, 24.866], [6.48, 4.36, 22.686], [4.32, 6.016, 18.317], [4.343, 7.4, 20.575], [6.481, 8.958, 20.495], [6.479, 10.539, 18.344], [4.326, 5.895, 22.754], [4.32, 7.41, 24.916], [6.479, 8.945, 24.858], [6.463, 10.45, 22.685], [8.635, -0.199, 27.098], [8.637, 1.323, 29.281], [2.163, 2.841, 29.219], [2.16, 4.373, 27.067], [8.64, -0.225, 31.466], [8.659, 1.385, 33.634], [2.169, 3.088, 33.801], [2.161, 4.347, 31.395], [8.636, 5.897, 27.092], [8.622, 7.394, 29.278], [2.163, 8.933, 29.197], [2.159, 10.46, 27.029], [8.648, 5.864, 31.446], [8.638, 7.469, 33.611], [2.159, 9.064, 33.653], [2.172, 10.454, 31.395], [4.324, -0.199, 27.094], [4.321, 1.315, 29.288], [6.476, 2.847, 29.21], [6.479, 4.36, 27.046], [4.312, -0.215, 31.453], [4.304, 1.367, 33.617], [6.476, 2.931, 33.634], [6.48, 4.353, 31.391], [4.323, 5.898, 27.091], [4.342, 7.391, 29.278], [6.483, 8.947, 29.211], [6.48, 10.445, 27.042], [4.312, 5.865, 31.447], [4.321, 7.467, 33.614], [6.48, 9.071, 33.639], [6.459, 10.461, 31.381]]}, "run_times": ["r²SCAN+rVV10 relaxation of a strained layer in VASP, 2 runs (4 to 32 atoms): 118 to 1,572 s each on 16 vCPUs (AMD EPYC).", "r²SCAN and HSE06 levels of a strained layer in VASP, 2 runs (4 to 32 atoms): 167 to 2,426 s each on 16 vCPUs (AMD EPYC, Intel Xeon).", "r²SCAN levels of a strained layer, without and with spin–orbit coupling, in VASP, 2 runs (4 to 32 atoms): 142 to 935 s each on 16 vCPUs (AMD EPYC).", "r²SCAN relaxation of the superlattice in VASP, 2 runs (128 atoms): 3,333 to 4,969 s each on 60 vCPUs (Intel Xeon)."]}